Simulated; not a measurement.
{"formula": "Mn2Fe3Cr(PO4)6", "space_group": "P1", "property": "magnetic ground state among collinear orders", "method": {"name": "r²SCAN+U (U = 1.7 eV on Mn, 2.5 eV on Fe and 1 eV on Cr)", "program": "dft", "known_error": "On oxides and halides with a U in our tests, it told rightly whether a magnet has a net moment or is an antiferromagnet in 158 of 184, missed measured ordered moments by 0.3 μB on average, and gave an order to 10 of 11 that really have none. Its competing phases and elements may have used any of our builds. Put on one zero, their energies agreed within 0.13 meV per atom in nine of ten, but about one magnetic run in fifty ended in another state."}, "notes": ["The moments are spins alone, and a site's is that within a sphere whose radius is about 0.4 of its atom's shortest bond.", "A label such as Mn2 counts that element's sites, in the structure's order.", "In our tests on oxides, the gap in r²SCAN with a U missed measured ones by 0.5 eV on average, and was about as often too wide as too narrow.", "With a U, an order of the d orbitals can distort a crystal far more than it really does."], "caution": "Some of these results are doubtful; see the notes after them.", "structure": {"cell": {"a": 8.367, "b": 8.392, "c": 8.523, "alpha": 118.92, "beta": 91.07, "gamma": 118.9}, "sites": [["Mn", "1a", 0, 0, 0], ["Mn", "1a", 0.4975, 0.0009, 0.5029], ["Fe", "1a", 0.1425, 0.6996, 0.8456], ["Fe", "1a", 0.3588, 0.2891, 0.6463], ["Fe", "1a", 0.8568, 0.2949, 0.1476], ["Cr", "1a", 0.6413, 0.7126, 0.3562], ["P", "1a", 0.0378, 0.793, 0.2462], ["P", "1a", 0.2526, 0.5029, 0.4549], ["P", "1a", 0.451, 0.2103, 0.9645], ["P", "1a", 0.5518, 0.7856, 0.0385], ["P", "1a", 0.7506, 0.4963, 0.5399], ["P", "1a", 0.9568, 0.1944, 0.7451], ["O", "1a", 0.0407, 0.8309, 0.0831], ["O", "1a", 0.0907, 0.3219, 0.2617], ["O", "1a", 0.1127, 0.1681, 0.6789], ["O", "1a", 0.1947, 0.6306, 0.612], ["O", "1a", 0.2359, 0.9652, 0.4023], ["O", "1a", 0.2467, 0.0353, 0.9499], ["O", "1a", 0.3239, 0.3928, 0.5028], ["O", "1a", 0.3901, 0.8101, 0.9998], ["O", "1a", 0.4144, 0.6793, 0.4308], ["O", "1a", 0.4382, 0.1702, 0.7672], ["O", "1a", 0.4944, 0.4325, 0.1214], ["O", "1a", 0.5157, 0.5683, 0.8877], ["O", "1a", 0.5733, 0.8282, 0.24], ["O", "1a", 0.5899, 0.3153, 0.5554], ["O", "1a", 0.6018, 0.1742, 0.0089], ["O", "1a", 0.6816, 0.6149, 0.4954], ["O", "1a", 0.7534, 0.9655, 0.0558], ["O", "1a", 0.7553, 0.0157, 0.5886], ["O", "1a", 0.8215, 0.3866, 0.3881], ["O", "1a", 0.8788, 0.8141, 0.3185], ["O", "1a", 0.9104, 0.6808, 0.7344], ["O", "1a", 0.9482, 0.1622, 0.9124], ["O", "1a", 0.9923, 0.415, 0.8073], ["O", "1a", 0.9969, 0.5676, 0.1686]], "relaxed_in": "r²SCAN+U (U = 1.7 eV on Mn, 2.5 eV on Fe and 1 eV on Cr)", "starting_structure": "a calculated one from the Materials Project"}, "values": {"magnetic_order": "ferrimagnetic", "kind_of_order_is_decided_in_this_method": false, "net_moment_μB_per_formula_unit": 16.0, "magnetisation_T": 0.43, "site_moments_μB": {"Mn2": 4.24, "Mn1": 3.64, "Fe2": -3.98, "Fe1": 3.98, "Fe3": 3.96, "Cr": 1.82, "O16": -0.04, "O21": 0.08, "O8": 0.07, "O4": 0.1, "O23": 0.08, "O12": -0.08, "O7": -0.09, "O3": -0.08, "O24": 0.07, "O15": 0.07, "O19": 0.09, "O2": 0.09, "O14": -0.04, "O5": -0.03, "O10": -0.04}, "list_of_orders": [{"order": "spins opposed in none of the Fe2–Mn2 pairs at 2.94 Å, none of the Fe3–Mn1 pairs at 3.01 Å, none of the Fe1–Mn1 pairs at 3.04 Å, all of the Fe1–Fe2 pairs at 4.30 Å and all of the Cr–Fe3 pairs at 4.35 Å", "energy_meV_per_magnetic_atom": -6.5}, {"order": "the ground state's order (spins opposed in all of the Fe2–Mn2 pairs at 2.94 Å, none of the Fe3–Mn1 pairs at 3.01 Å, none of the Fe1–Mn1 pairs at 3.04 Å, all of the Fe1–Fe2 pairs at 4.30 Å and none of the Cr–Fe3 pairs at 4.35 Å)", "energy_meV_per_magnetic_atom": -6.5}, {"order": "spins opposed in all of the Fe2–Mn2 pairs at 2.94 Å, none of the Fe3–Mn1 pairs at 3.01 Å, none of the Fe1–Mn1 pairs at 3.04 Å, all of the Fe1–Fe2 pairs at 4.30 Å and all of the Cr–Fe3 pairs at 4.35 Å", "energy_meV_per_magnetic_atom": -5.5}, {"order": "parallel spins", "energy_meV_per_magnetic_atom": 0}, {"order": "Fe opposed to Mn and Cr (spins opposed in all of the Fe2–Mn2 pairs at 2.94 Å, all of the Fe3–Mn1 pairs at 3.01 Å, all of the Fe1–Mn1 pairs at 3.04 Å, none of the Fe1–Fe2 pairs at 4.30 Å and all of the Cr–Fe3 pairs at 4.35 Å)", "energy_meV_per_magnetic_atom": 7.2}, {"order": "Cr opposed to Mn and Fe (spins opposed in none of the Fe2–Mn2 pairs at 2.94 Å, none of the Fe3–Mn1 pairs at 3.01 Å, none of the Fe1–Mn1 pairs at 3.04 Å, none of the Fe1–Fe2 pairs at 4.30 Å and all of the Cr–Fe3 pairs at 4.35 Å)", "energy_meV_per_magnetic_atom": 10.5}, {"order": "Fe and Cr opposed to Mn (spins opposed in all of the Fe2–Mn2 pairs at 2.94 Å, all of the Fe3–Mn1 pairs at 3.01 Å, all of the Fe1–Mn1 pairs at 3.04 Å, none of the Fe1–Fe2 pairs at 4.30 Å and none of the Cr–Fe3 pairs at 4.35 Å)", "energy_meV_per_magnetic_atom": 13.9}]}, "ground_state": {"method": "r²SCAN+U", "program": "dft", "energy_above_hull_meV_per_atom": 49}, "notes_on_the_results": {"notes": ["By their coarse meshes of k-points, the list's energies can be several meV off.", "The crystal's relaxation began in space group R3 with 36 atoms in the primitive cell, and didn't keep that symmetry.", "The magnetic order is undecided, since the lowest states are too close to rank with confidence. One of them has a net moment of 2.0 μB per formula unit, and the values are for another. Spins are opposed in all of the Fe2–Mn2 pairs at 2.93 Å and in none of the Cr–Mn2 pairs at 2.97 Å.", "This is the lowest state found from 53 collinear starts. The list's distances and energies, per Mn or Fe or Cr atom, are from rougher runs with fewer k-points, on the structure relaxed from parallel spins. With the two compared states relaxed and with the full k-points, this state lies 6.8 meV per Mn or Fe or Cr atom below parallel spins. The list leaves out further states, from −4.5 up.", "The electrons with a U may settle in several states, and this is the lowest that a search found in this cell. The orbitals with a U have less symmetry than the starting structure, and the atoms were free to follow."]}}